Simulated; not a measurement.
{"material": "amorphous Hf₄₀La₃₆Zr₂₄ oxynitride with 25% N", "nominal_atomic_percent": {"Hf": 15.28, "La": 13.75, "N": 15.45, "O": 46.35, "Zr": 9.17}, "how_its_cells_were_made": "The learned potential PET-MAD-S 1.6 cooled 6 melts of about 100 atoms (starting temperature 4400 to 4500 K) at 98 to 290 K/ps, with its pressure corrected to DFT's, to 45% of their starting temperature, and then to 300 K in a few ps. VASP, in r²SCAN+rVV10 without spin, then relaxed each glass's atoms and volume at 0 K. Springs kept the hot anions from pairing. So fast a quench leaves more disorder than a real glass has, and the composition may really crystallise or unmix.", "cell": "Number 4 of 6. One cell's values scatter about the glass's.", "atoms_in_the_cell": {"Hf": 15, "La": 13, "N": 15, "O": 45, "Zr": 9}, "structure": {"method": "A learned potential's quench, last relaxed in r²SCAN+rVV10 by our DFT code.", "cubic_cell_side_angstrom": 11.235, "positions_angstrom": {"Hf": [[3.94, 9.98, 0.33], [7.54, 9.7, 0.49], [0.41, 0.64, 4.89], [7.49, 3.62, 0.58], [1.53, 3.36, 7.19], [0.82, 8.77, 6.08], [6.73, 0.02, 3.23], [5.75, 4.18, 3.61], [9.25, 3.65, 6.01], [8.72, 5.53, 2.68], [10.94, 2.63, 1.85], [5.84, 7.59, 2.96], [4.54, 1.94, 1.52], [2.71, 2.92, 4.21], [8.99, 0.42, 6.39]], "La": [[11.14, 10.36, 1.5], [3.71, 6.07, 6.35], [9.07, 8.85, 4.26], [9.39, 8.39, 8.21], [3.4, 10.34, 3.63], [5.95, 2.09, 6.21], [1.87, 1.64, 10.49], [9.59, 1.18, 9.59], [0.48, 5.68, 4.62], [4.14, 4.25, 9.43], [7.06, 6.3, 6.22], [3.08, 0.21, 7.27], [10.63, 4.58, 9.07]], "N": [[6.79, 4.99, 1.98], [8.55, 5.13, 7.58], [3.33, 3.13, 0.21], [10.48, 10.34, 5.59], [1.86, 1.81, 5.77], [5.86, 9.35, 3.95], [1.11, 3.57, 2.98], [6.58, 7.89, 1.08], [5.42, 10.56, 8.01], [8.95, 8.49, 10.85], [8.29, 2.21, 7.37], [11.0, 4.22, 6.71], [1.95, 5.14, 8.49], [7.38, 0.11, 5.24], [8.3, 10.43, 2.25]], "O": [[5.71, 4.72, 7.51], [5.19, 8.06, 6.76], [2.12, 6.08, 2.8], [4.49, 3.4, 5.11], [6.2, 2.17, 0.32], [3.93, 8.48, 1.93], [5.16, 11.08, 1.79], [3.21, 1.31, 3.02], [2.2, 10.73, 0.91], [8.66, 3.27, 10.12], [1.05, 8.57, 8.01], [1.93, 10.39, 5.52], [10.19, 6.95, 2.38], [0.56, 3.7, 0.33], [4.57, 0.08, 5.52], [0.69, 8.38, 0.43], [3.97, 6.78, 8.76], [2.29, 6.24, 0.11], [2.1, 7.41, 5.46], [0.33, 2.3, 8.74], [9.55, 4.8, 4.3], [0.1, 0.88, 2.96], [2.24, 4.48, 5.57], [5.18, 6.1, 4.27], [9.31, 10.64, 8.15], [1.23, 9.06, 3.08], [10.99, 6.79, 9.63], [10.93, 1.13, 0.34], [3.02, 2.31, 8.35], [10.06, 1.82, 5.33], [5.75, 9.72, 10.56], [4.11, 0.59, 10.66], [7.72, 0.13, 10.51], [6.89, 7.55, 9.1], [6.49, 4.8, 10.34], [5.81, 2.29, 8.68], [9.12, 3.46, 1.9], [8.9, 5.64, 0.34], [7.85, 8.66, 6.36], [7.17, 3.98, 5.08], [10.48, 7.55, 5.72], [3.97, 3.8, 2.58], [6.08, 2.07, 3.08], [7.69, 6.96, 3.79], [3.31, 8.9, 9.97]], "Zr": [[5.11, 8.53, 8.84], [5.9, 0.56, 9.69], [6.06, 9.83, 6.06], [7.23, 6.67, 10.92], [2.06, 7.72, 1.81], [2.22, 4.47, 1.36], [1.96, 7.04, 9.4], [10.31, 7.2, 0.27], [7.35, 3.84, 8.54]]}}, "density": {"method": "The volume that VASP's r²SCAN+rVV10 gave after the learned potential's quench.", "known_error": "It was 4% from the measured density (root mean square) in 45 oxide glasses and dense films.", "g_per_cm3": 7.3}, "thermal_conductivity": {"method": "Calculated by the harmonic theory of Allen and Feldman, in r²SCAN+rVV10 without spin, by our plane-wave PAW DFT code. That relaxed the cell's atoms again at its volume, to 0.003 eV/Å, and found its force constants by perturbation theory, at 500 eV and Γ. They were interpolated to 4×4×4 wavevectors, with the long-ranged forces of the Born charges. A mode's diffusivity sums its couplings to the others by the heat flux, and we gave that sum's delta function a Gaussian's standard deviation of 1 meV, which is four spacings of the lower half of the modes. The modes have Bose–Einstein statistics, and the structure is frozen at every temperature. Anharmonicity, the long free paths of sound waves, any electrons' heat and a film's interfaces are left out.", "known_error": "It usually reads low, and it failed its check on films. For about 55 bulk oxide glasses at room temperature, it gave a median 0.8 of the measured value, and 0.65 to 1.1 for eight in ten. About a quarter of those were measured as diffusivities, which we multiplied by our own heat capacities. For 19 oxide and nitride films the median was 0.8 too, but that range was 0.5 to 1.6, and it predicted the changes between one laboratory's films no better than assuming none. In–Zn and In–Ga–Zn oxides read 0.45 to 0.75, and no oxide of Hf or Zr could be checked. Other temperatures are nearly unchecked, and the cold values can be much lower still, as Si₃N₄'s was at 100 K.", "at_300_k_w_per_m_k": 0.748, "along_x_y_and_z_at_300_k_w_per_m_k": [0.732, 0.753, 0.76], "by_temperature_w_per_m_k": {"100 K": 0.404, "150 K": 0.538, "200 K": 0.635, "250 K": 0.702, "300 K": 0.748, "400 K": 0.805, "500 K": 0.836, "600 K": 0.854}}, "dielectric_response": {"method": "Perturbation theory in r²SCAN+rVV10 by our DFT code, on a shifted 2×2×2 mesh, with the ions' part from the harmonic modes at Γ. One soft mode can dominate that part in a cell.", "known_error": "These weren't themselves checked against measurements. In 356 oxide cells both constants were a median 2% above those of a method in VASP, whose static constant erred by about 25% against measured oxides. That one was 1.6 to 1.8 times too high for five of nine films with much La or Zr, and only 0.4 to 0.6 of the four highest measured constants, those of Nb₂O₅, SrTa₂O₆, LaLuO₃ and a bismuth borate.", "electronic_dielectric_constant": 5.01, "static_dielectric_constant": 22.5, "mean_born_charges_e": {"Hf": 4.7, "La": 4.18, "N": -3.21, "O": -2.66, "Zr": 4.77}}, "notes_on_the_results": {"remarks": ["1 of the 6 melts showed Bragg peaks at first, and ended amorphous only when cooled again, faster."]}, "run_times": ["r²SCAN+rVV10 relaxation, perturbation theory with a field and Allen–Feldman sums in our DFT code (97 atoms): 839 s on 16 vCPUs (AMD EPYC)."]}